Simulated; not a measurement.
{"formula": "Ca2HgSb", "space_group": "Amm2", "property": "orbital make-up of the electronic states", "method": {"name": "r²SCAN+rVV10, with Löwdin's projections of the states", "program": "our DFT code", "known_error": "In our tests on 61 crystals, our DFT code and VASP agreed within 0.05 eV on a centre and 1 point on a share nine times in ten, but another choice of orbitals often changes a share by 10 to 60% of itself, and typically moves a centre by 0.1 eV, or by 0.3 for an early metal's d and 0.7 for a metal's p."}, "notes": ["Our DFT code projects the states on free atoms' orbitals, made orthogonal by Löwdin's method, and our own script averages over energy, so counts and shares are approximate.", "A shell's centre is the mean energy of the middle 80% of its filled states, over all its element's atoms, and its marks are the means around their 10% and 90% points. Its count includes its share of the bonds, so a formally empty shell has one too.", "Energies are from the Fermi level, and states are counted down to −17 eV. A shell may have gaps between its marks, so its centre is a mean and needn't be a level. Weight in a distant band can pull a mark far out, and the centre too.", "Densities of states are of both spins, and are converged to about 5%, except beside narrow peaks and in dips. Those at the Fermi level are averaged over about 0.1 eV, so beside a steep edge they take in its tail.", "The empty d shell of Ca is projected on for the shares, and not for the counts.", "The d shell of Ca is wide enough to take in part of the neighbours' states, so its weight at the Fermi level can be too high.", "These states are calculated without spin–orbit coupling, which would split Hg 5d and Sb 5p."], "caution": "Some of these results are doubtful; see the notes after them.", "structure": {"cell": {"a": 4.534, "b": 4.434, "c": 11.455}, "sites": [["Ca", "2a", 0, 0, 0], ["Ca", "2b", 0.5, 0, 0.2702], ["Hg", "2a", 0, 0, 0.7302], ["Sb", "2b", 0.5, 0, 0.5508]], "relaxed_in": "r²SCAN+rVV10", "starting_structure": "a calculated one from the Alexandria database"}, "values": {"filled_shells": {"Hg 5d": {"electrons_per_atom": 9.9, "centre_eV": -7.84, "lower_mark_eV": -7.9, "upper_mark_eV": -7.6}, "Sb 5s": {"electrons_per_atom": 1.8, "centre_eV": -9.51, "lower_mark_eV": -10.1, "upper_mark_eV": -6.0}, "Sb 5p": {"electrons_per_atom": 4.9, "centre_eV": -2.39, "lower_mark_eV": -4.7, "upper_mark_eV": -1.3}}, "states_at_the_fermi_level_per_eV_per_atom": 0.22, "mean_states_per_eV_per_atom_in_ranges_from_the_fermi_level": {"−1.5 to 0 eV": 0.31, "−0.3 to 0 eV": 0.18, "0 to 0.3 eV": 0.23, "0 to 1.5 eV": 0.55}, "shares_at_the_fermi_level_percent": {"Ca 3d": 52, "Sb 5p": 4, "Sb 5s": 1, "Hg 5d": 1, "the rest": 42}, "states_at_the_fermi_level_per_eV_per_atom_of_its_element": {"Ca 3d": 0.23, "Hg 5d": 0.007, "Sb 5s": 0.01, "Sb 5p": 0.039}}, "ground_state": {"method": "r²SCAN+rVV10", "program": "our DFT code", "energy_above_hull_meV_per_atom": 36, "magnetic_order": "none"}, "notes_on_the_results": {"notes": ["Within 1.5 eV of the Fermi level the density of states, per eV and atom and averaged over about 0.1 eV, is highest (0.87) at +0.80 eV. Within 1.5 eV of the Fermi level it is lowest (0.17) at −0.25 eV.", "The rest of the states lies in shells that aren't named, such as most elements' outer s, or in no orbital, as between the atoms. At the Fermi level it is so large that the named shells are a poor description. Most metals' empty p shells aren't projected on, so their neighbours' counts and shares take in part of that weight."]}, "run_times": {"this_property": ["Our DFT code, r²SCAN+rVV10 single point with density of states, 2 runs (4 atoms, 648 k-points, 3,840-point k-mesh for the density of states): 15 to 38 s each on 16 vCPUs.", "Of these, the runs added for the analysis of the shells (methods run: r²SCAN+rVV10) used 4.0 vCPU-minutes.", "Of these, the runs added for the analysis of the Fermi level (methods run: r²SCAN+rVV10) used 10 vCPU-minutes.", "A calculation may also rest on runs that weren't added for it."]}}